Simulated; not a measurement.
{"formula": "K2AgYbCl6", "space_group": "R-3m", "property": "effective masses", "method": {"name": "r²SCAN+rVV10 without spin–orbit coupling or phonons, as the bare bands' conductivity masses, averaged over each edge's carriers at 300 K", "program": "The DFT code and BoltzTraP2 26.3.1"}, "notes": ["A carrier's mass is the harmonic mean over directions.", "The distance to the next band is the least at one k-point, among the states within 0.1 eV of the edge.", "Spin–orbit coupling on its heavy atoms can change the masses markedly.", "The moments are held in their order, which a real crystal may have lost at 300 K. Another order, even of nearly the same energy, can halve or double a heavy mass.", "The remaining notes are on the crystal's structure and ground state.", "r²SCAN binds trivalent Yb too weakly, by about 0.6 eV for each Yb atom beyond its usual error, and divalent YbCl₂ by 0.4, in our tests against measurement. It also puts Yb's filled 4f levels too high, which narrows the gap of a compound of divalent Yb or closes it.", "Beside the open 4f shell of trivalent Ce, Eu or Yb, the gap in r²SCAN+rVV10 usually opens at the 4f levels, and was 4 to 8 times too narrow in our tests on five oxides.", "r²SCAN+rVV10 can choose the wrong magnetic order, or give one to a crystal that really has none."], "caution": "Some of these results are doubtful; see the notes after them.", "values": {"electron_mass_mₑ": 5.9, "electron_masses_by_direction_mₑ": {"in the ab plane": 4.4, "along c": 19}, "electron_density_of_states_mass_mₑ": 5.2, "effective_density_of_conduction_states_at_300_K_per_cm3": 3e+20, "distance_to_the_next_conduction_band_of_its_spin_eV": 3.98, "hole_mass_mₑ": 1.1, "hole_masses_by_direction_mₑ": {"in the ab plane": 0.98, "along c": 1.3}, "hole_density_of_states_mass_mₑ": 5.7, "effective_density_of_valence_states_at_300_K_per_cm3": 3.4e+20, "distance_to_the_next_valence_band_of_its_spin_eV": 0.0}, "structure": {"cell": {"a": 7.379, "c": 18.011}, "sites": [["K", "6c", 0, 0, 0.2407], ["Ag", "3a", 0, 0, 0], ["Yb", "3b", 0, 0, 0.5], ["Cl", "18h", 0.1666, 0.8334, 0.5805]], "relaxed_in": "r²SCAN+rVV10", "starting_structure": "a guess, made by putting other elements into another crystal's structure, and relaxing or resizing it with learned potentials"}, "ground_state": {"method": "r²SCAN+rVV10", "program": "dft", "energy_above_hull_meV_per_atom": 53, "magnetic_order": "antiferromagnetic"}, "notes_on_the_results": {"notes": ["The gap of these bands, 0.15 eV, is well under HSE06's, 2.55, so their edges may be other states than the real ones, or have other shapes.", "The magnetic cell is twice as large as the crystal's primitive cell. That folds the bands, so the next band can be the same one, brought from another wavevector.", "The remaining notes are on the crystal's structure and ground state.", "The crystal's relaxation began in space group Fm-3m with 10 atoms in the primitive cell, and didn't keep that symmetry."], "on_the_method": {"known_error": "We have no test on magnets or on bands as narrow as its electrons', whose masses depend strongly on the functional, and whose real carriers often hop as small polarons."}}, "run_times": {"this_property": ["r²SCAN+rVV10 single point with band energies, 6 runs (20 atoms, 64 k-points, spin-polarised): from 16 s (bands at 16 k-points) to 4.1 min (bands at 320 k-points) on 16 vCPUs, summing to 11 min.", "BoltzTraP2, band interpolation and Boltzmann transport (20 atoms, 10 bands, 592 irreducible k-points): 11 s on 4 vCPUs (AMD EPYC).", "Together these used 2.9 vCPU-hours."]}}